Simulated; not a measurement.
{"formula": "Na2W2O7", "space_group": "Cmc2_1", "property": "elastic stiffness", "method": {"name": "r²SCAN, from the stresses under strains of about 1% with the atoms relaxed, at 0 K", "program": "dft", "known_error": "In our tests of r²SCAN on semiconductors and insulators without moments, the bulk modulus was typically 6% from the measured one (167 crystals), and the shear modulus 4%, mostly too high (57)."}, "notes": ["The constants are the independent ones, in Voigt's notation, with x along a and y in the plane of a and b.", "The first three moduli are a polycrystal's, as Hill's means of Reuss's and Voigt's bounds, and they give the sound speeds and the Debye temperature. The hydrostatic bulk modulus is a single crystal's, in the limit of zero pressure. The minimum conductivity is Cahill's estimate of what vibrations alone would carry in the same solid fully disordered, at high temperature, and isn't the crystal's.", "An elastically stable crystal can still have unstable vibrations.", "The values leave out spin–orbit coupling.", "The remaining notes are on the crystal's structure and ground state.", "A real form can lie above another if it is made at high pressure or temperature. DFT can also misrank two forms, as r²SCAN puts rutile above anatase, and hcp Co above bcc.", "The gap in r²SCAN is typically 20 to 30% too narrow, by our tests."], "caution": "Some of these results are doubtful; see the notes after them.", "structure": {"cell": {"a": 3.797, "b": 26.664, "c": 5.458}, "sites": [["Na", "4a", 0, 0.0505, 0], ["Na", "4a", 0, 0.2149, 0.4523], ["W", "4a", 0, 0.3405, 0.478], ["W", "4a", 0, 0.4447, 1.0033], ["O", "4a", 0, 0.0476, 0.526], ["O", "4a", 0, 0.147, 1.0024], ["O", "4a", 0, 0.29, 0.6891], ["O", "4a", 0, 0.3064, 0.206], ["O", "4a", 0, 0.3915, 0.809], ["O", "4a", 0, 0.4101, 0.3057], ["O", "4a", 0, 0.4911, 0.7428]], "relaxed_in": "r²SCAN", "starting_structure": "a calculated one from the Materials Project"}, "values": {"bulk_modulus_GPa": 87.8, "shear_modulus_GPa": 48.3, "young_modulus_GPa": 122, "poisson_ratio": 0.27, "elastically_stable": true, "elastic_constants_GPa": {"C11": 373, "C12": 42.1, "C13": 71.9, "C22": 109, "C23": 26.9, "C33": 147, "C44": 15.4, "C55": 68.9, "C66": 47.2}, "density_g_per_cm3": 6.32, "hydrostatic_bulk_modulus_GPa": 74.4, "bulk_modulus_bounds_GPa": [74.4, 101], "shear_modulus_bounds_GPa": [37.7, 58.9], "universal_anisotropy_index": 3.2, "bulk_over_shear_modulus": 1.82, "young_moduli_along_x_y_z_GPa": [330, 102, 130], "linear_compressibilities_along_x_y_z_per_TPa": [0.86, 7.61, 4.97], "longitudinal_sound_speed_km_per_s": 4.91, "transverse_sound_speed_km_per_s": 2.76, "mean_sound_speed_km_per_s": 3.07, "debye_temperature_K": 394, "minimum_lattice_thermal_conductivity_W_per_m_K": 1.1}, "ground_state": {"method": "r²SCAN", "program": "dft", "energy_above_hull_meV_per_atom": 9, "magnetic_order": "none"}, "notes_on_the_results": {"notes": ["The crystal is so anisotropic that its polycrystal's moduli are only a rough guide.", "The remaining notes are on the crystal's structure and ground state.", "The crystal lies 9 meV per atom above another structure of this formula, a measured one (COD 2106575) in space group Cmce."]}, "run_times": {"this_property": ["r²SCAN relaxation in a fixed cell for the elastic constants, 7 runs (22 atoms, 80 k-points): from 24 s (7 steps) to 42 s (10 steps) on 16 vCPUs (AMD EPYC), summing to 4.3 min."]}}